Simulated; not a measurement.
{"formula": "Ag2BeGeO4", "space_group": "I-4", "property": "Bader charges", "method": {"name": "r²SCAN, with Bader's analysis of the density", "program": "our DFT code", "known_error": "In our tests on over 100 crystals, our DFT code's and VASP's mean charges of an element differed by 0.01 e in the median, and by about 0.3 e at most, in perchlorates, where our DFT code's match a calculation with all the electrons."}, "notes": ["A Bader charge is not an oxidation state: in a salt it's usually smaller, and in an alloy it also counts how the atoms share the space.", "Our own script averages the atoms' charges, and gives any maximum of the density on a bond between two like atoms of a non-metal or metalloid to those atoms.", "The remaining notes are on the crystal's structure and ground state.", "r²SCAN puts Cu's and Ag's filled d levels too high, so such a compound's gap is typically 0.8 to 1.5 eV too narrow, and can close."], "values": {"mean_charges_e": {"Ag": 0.63, "Be": 1.77, "Ge": 2.45, "O": -1.37}, "mean_basin_volumes_Å3": {"Ag": 17.5, "Be": 1.4, "Ge": 7.3, "O": 12.6}}, "structure": {"cell": {"a": 4.955, "c": 7.67}, "sites": [["Ag", "2a", 0, 0, 0], ["Ag", "2c", 0, 0.5, 0.25], ["Be", "2b", 0, 0, 0.5], ["Ge", "2d", 0, 0.5, 0.75], ["O", "8g", 0.134, 0.2408, 0.6194]], "relaxed_in": "r²SCAN", "starting_structure": "a calculated one from the Alexandria database"}, "ground_state": {"method": "r²SCAN", "program": "our DFT code", "energy_above_hull_meV_per_atom": 19, "magnetic_order": "none"}, "run_times": {"this_property": ["Our DFT code, r²SCAN single point with Bader charges (8 atoms, 432 k-points): 17 s on 4 vCPUs (Intel Xeon)."]}}